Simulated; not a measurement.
{"formula": "Ge", "space_group": "Fd-3m", "property": "point defect", "of": {"defect": "Pb on Ge's site"}, "method": {"name": "r²SCAN supercell at one k-point, searched from several starting structures in PBEsol, corrected for its size, and set against HSE06's band edges, with the energies of the states that are stable or nearly so from a larger supercell of 128 atoms", "program": "VASP 6.6.1, with our DFT code for the band edges and the permittivity, and pydefect 0.10.1 for the correction", "known_error": "This sort of defect wasn't checked systematically, but donors' levels deeper than 0.1 eV were 0.4 eV from measured ones on average, and anion vacancies' 0.6 eV; formation energies were 0.5 eV off for Schottky and Frenkel pairs, nearly all in halides, and a like calculation of neutral oxygen vacancies was 0.8 eV off; those tests had no larger supercell. This method failed a later check on impurities in Ge, which was that check's only host with a gap under 1 eV. It missed 7 of 21 measured levels, and we allowed at most a fifth. With each missed one put at a band edge, it was off by 24% of the gap on average, and a guess of mid-gap by 23%. That leaves out 9 more, which it hadn't settled or hadn't been run for."}, "notes": ["Spin–orbit coupling is left out, and could move a level in the 6p shell of Pb by half an eV or more, though hardly one in its 6s shell.", "Only the nearest neighbours are listed, so longer bonds may be left out."], "caution": "Some of these results are doubtful; see the notes after them.", "values": {"host_band_gap_eV": 0.77, "stable_charges": [0], "transition_levels": [], "formation_energy_with_fermi_level_at_valence_band_top_eV": {"0": 0.93}, "formation_energy_with_fermi_level_in_mid_gap_eV": 0.93, "growth_for_these_energies": {"favours_the_defect": "most", "chemical_potentials_from_elements_at_0_K_eV": {"Pb": 0.0, "Ge": 0.0}, "in_equilibrium_with": ["elemental Ge", "elemental Pb"]}}, "structure": {"origin_choice": 2, "cell": {"a": 5.673}, "sites": [["Ge", "8a", 0.125, 0.125, 0.125]], "relaxed_in": "r²SCAN", "starting_structure": "a measured one from the Crystallography Open Database"}, "ground_state": {"method": "r²SCAN", "program": "our DFT code", "energy_above_hull_meV_per_atom": 0, "magnetic_order": "none"}, "notes_on_the_results": {"notes": ["Charges from +2 to −2 were calculated, in a supercell of 54 atoms whose images lie 12.0 Å apart. There, at one mean-value k-point, away from Γ, VASP relaxed 17 defect structures with PBEsol, and then, with r²SCAN, the best at each charge that the defect held. A relaxation stops, often at its first step in the second functional, once it is predicted to gain under 4 meV more in the first or 8 meV in the second, and that gain is counted. One that runs out of steps may have up to 50 meV left. The size correction (after Kumagai and Oba) uses a static permittivity of 17.5. Across a direct gap of only 0.37 eV that permittivity may be too large, and so the correction too small.", "Aligned by the mean electrostatic potential, HSE06's valence-band top lies 0.12 eV below r²SCAN's, and its conduction-band bottom 0.24 eV above r²SCAN's, whose gap is 0.41 eV with the supercell's settings. Unless it is said below, a deep level stays put while those edges move, so its depth changes by that edge's shift.", "With r²SCAN, VASP also relaxed the states that are stable or nearly so in a larger supercell, of 128 atoms whose images lie 16.0 Å apart, and corrected them likewise. That changed their energies by −0.06 eV at 0. The results include those changes, while the structures and any other state's energy are the first cell's. Counting from the valence-band top, the first cell alone gave no level in the gap.", "The defect is neutral at every Fermi level, with no level in the gap.", "At a charge of 0, it has 4 Ge at 2.62 Å, where Ge had 4 Ge at 2.46 Å.", "These energies put the crystal 1 meV per atom above its competing phases of other formulas, which is within the functional's error, so it is taken as level with them, which narrows the chemical potentials' range or fixes them.", "With the Fermi level at the valence-band top, the formation energy is 3.64 eV at a charge of −2. By these runs that charge is never stable, and in a larger cell the defect may not keep it.", "The functionals r²SCAN, HSE06 and DD-RSH-CAM agree that this defect stays neutral, with no donor or acceptor level. These results aren't independent: each hybrid starts from r²SCAN's structures and spins and tries no other charge, and r²SCAN takes HSE06's band edges.", "Across a series of dopants on Ge's site in this crystal, r²SCAN, HSE06 and DD-RSH-CAM mostly agree on the trend of the levels that all three give as values. Among 17 dopants, 51 pairs of those levels have the same charges and lie at least 5% of the gap apart in some functional, and all three put 48 of these pairs in the same order. That leaves out any level that one of them doesn't settle, on which they may agree less. On whether a dopant can turn positive, negative, both or neither anywhere in the gap, they agree for 21 of the 24 whose stable charges all three give.", "The remaining notes are on the crystal's structure and ground state.", "In r²SCAN, a gap as narrow as this crystal's is often half the real one, or less."]}, "run_times": {"this_property": ["Our DFT code, r²SCAN single point (2 atoms, 6×6×6 k-mesh): 4 s on 4 vCPUs (Intel Xeon).", "Our DFT code, HSE06 single point with band energies (2 atoms, 7×7×7 k-mesh, bands at 3 k-points): 10 s on 16 vCPUs (AMD EPYC).", "Our DFT code, r²SCAN single point with band energies (2 atoms, 7×7×7 k-mesh, bands at 4 k-points): 5 s on 4 vCPUs (Intel Xeon).", "Our DFT code, r²SCAN DFPT Γ-point phonons, permittivity and Born charges with their ground state (2 atoms, 9×9×9 k-mesh, further k-points of its own for the field's response): 20 s on 4 vCPUs (Intel Xeon).", "pydefect, finite-size charge corrections, 14 runs: 2 to 3 s each on 4 vCPUs, summing to 29 s.", "Its runs, timed or not, include those on the perfect crystal, and any on an element, but not those behind its hull of competing phases."]}}